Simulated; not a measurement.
{"formula": "Gd2Ge2O7", "space_group": "Fd-3m", "property": "electronic permittivity and Born charges", "method": {"name": "HSE06 perturbation theory, with the ions held, on the structure from r²SCAN, in its magnetic order and averaged over that order's domains", "program": "dft", "known_error": "In our tests of HSE06 on 15 magnetic insulators, beside four in which it gave no value or didn't finish, the electronic permittivity was typically 6% from the measured one, and no crystal's mean error was much over 10%, except in two compounds of Eu, whose values were 20 and 51% too high."}, "notes": ["The indices and the reflectance, at normal incidence, hold well below the gap and above the vibrations, and the polarisability is by Clausius and Mossotti's relation.", "Tensors have x along a and y in the plane of a and b, and a Born tensor is that of the atom at its site's listed position, with a row for each direction of the field. An element's sites are numbered in the structure's order.", "The structure's stability wasn't tested in HSE06.", "The remaining notes are on the crystal's structure and ground state.", "The gap in r²SCAN is typically 20 to 30% too narrow, by our tests.", "r²SCAN can choose the wrong magnetic order, or give one to a crystal that really has none."], "caution": "The crystal's structure or ground state is in some doubt; see the notes after the results.", "structure": {"origin_choice": 2, "cell": {"a": 10.005}, "sites": [["Gd", "16c", 0, 0, 0], ["Ge", "16d", 0.5, 0.5, 0.5], ["O", "8a", 0.125, 0.125, 0.125], ["O", "48f", 0.4252, 0.125, 0.125]], "relaxed_in": "r²SCAN", "starting_structure": "a guess, made by putting other elements into another crystal's structure, and relaxing or resizing it with learned potentials"}, "values": {"electronic_permittivity": 4.06, "refractive_index": 2.01, "principal_refractive_indices": [2.014, 2.014, 2.014], "birefringence": 0.0, "reflectance_below_the_gap": 0.113, "electronic_polarisability_Å3_per_formula_unit": 15.1, "electronic_permittivity_tensor": [[4.06, 0, 0], [0, 4.06, 0], [0, 0, 4.06]], "born_charges_e": [{"site": "Gd", "mean": 3.98, "tensor": [[3.98, 0.18, 0.18], [0.18, 3.98, 0.18], [0.18, 0.18, 3.98]]}, {"site": "Ge", "mean": 4.31, "tensor": [[4.31, -0.18, -0.18], [-0.18, 4.31, -0.18], [-0.18, -0.18, 4.31]]}, {"site": "O1", "mean": -2.73}, {"site": "O2", "mean": -2.31, "tensor": [[-2.18, 0, 0], [0, -2.37, -0.4], [0, -0.4, -2.37]]}]}, "measured": ["Measured on Gd2Ge2O7 (phase not stated): refractive index 1.922."], "ground_state": {"method": "r²SCAN", "program": "dft", "energy_above_hull_meV_per_atom": 10, "magnetic_order": "antiferromagnetic"}, "notes_on_the_results": {"notes": ["The remaining notes are on the crystal's structure and ground state.", "The crystal lies 10 meV per atom above another structure of this formula, one from OQMD in space group P4_12_12."]}, "run_times": {"this_property": ["HSE06 single point (22 atoms, 2×2×2 k-mesh, spin-polarised): 21 s on 16 vCPUs (AMD EPYC).", "HSE06 DFPT permittivity and Born charges with their ground state (22 atoms, 2×2×2 k-mesh, further k-points of its own for the field's response, spin-polarised): 12 min on 16 vCPUs (AMD EPYC).", "Together these used 3.3 vCPU-hours."]}}